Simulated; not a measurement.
{"formula": "InN", "space_group": "P6_3mc", "property": "point defect", "of": {"defect": "Mg on In's site"}, "method": {"name": "HSE06 supercell at one k-point, with the atoms relaxed from where r²SCAN left them after a search in PBEsol, and corrected for its size, with r²SCAN's changes of energy in a larger supercell of 140 atoms", "program": "VASP 6.6.1, with our DFT code for the band gap and the permittivities, our DFT code for the step to the valence-band top, and pydefect 0.10.1 for the correction", "known_error": "Only two deep acceptors' levels were checked, which were 0.06 and 0.13 eV deeper than measured; those tests had no larger supercell, no relaxation in the hybrid and no host whose gap r²SCAN closes. Any check of this hybrid's levels against measurement, here or in the notes, used r²SCAN's step from the supercell's highest filled level to the valence-band top. None was repeated with the hybrid's own step, which is used here. That step is calculated in our DFT code, and is taken to be the same in VASP."}, "notes": ["Only the nearest neighbours are listed, so longer bonds may be left out."], "caution": "Some of these results are doubtful; see the notes after them.", "structure": {"cell": {"a": 3.548, "c": 5.722}, "sites": [["In", "2b", "1/3", "2/3", 0], ["N", "2b", "1/3", "2/3", 0.3794]], "relaxed_in": "r²SCAN", "starting_structure": "a measured one from the Crystallography Open Database"}, "values": {"host_band_gap_eV": 0.67, "stable_charges": [0, -1], "transition_levels": [{"charges": "0/-1", "above_valence_band_eV": null, "below_conduction_band_eV": null}]}, "ground_state": {"method": "r²SCAN", "program": "our DFT code", "energy_above_hull_meV_per_atom": 0, "magnetic_order": "none"}, "notes_on_the_results": {"notes": ["Charges from +1 to −1 were calculated, in a supercell of 72 atoms whose images lie 10.6 Å apart. There, at one mean-value k-point, away from Γ, VASP relaxed twelve defect structures with PBEsol, and then, with r²SCAN, the best at each charge that the defect held. A relaxation stops, often at its first step in the second functional, once it is predicted to gain under 4 meV more in the first or 8 meV in the second, and that gain is counted. One that runs out of steps may have up to 50 meV left. The size correction (after Kumagai and Oba) uses a static permittivity of 13.3 to 15.8 by axis, from our DFT code's perturbation theory with r²SCAN. That functional gives this crystal a direct gap of only 0.07 eV, so the permittivity is a rough one, from a coarse k-mesh that avoids the points of high symmetry.", "VASP then relaxed the perfect cell and three of the defect's structures in HSE06, on the same lattice. The perfect cell's atoms hardly moved. The valence-band top is the perfect cell's highest level, moved by HSE06's own step from its k-point to the true top, and the gap of 0.7 eV is HSE06's by our DFT code. The step from the perfect cell's highest filled level to the valence-band top is 0.17 eV, by two HSE06 runs in our DFT code on r²SCAN's structures: the perfect supercell at its one k-point, and the crystal's own cell on a k-mesh. Having only one k-point shifts that level, usually downwards through the exact exchange, and counting the step from it cancels that error.", "A carrier is widely spread in the hybrid. In so small a cell its exchange with itself and the size correction then make its level too deep, so that isn't settled. In our tests such acceptors came out 0.15 to 0.35 eV deeper than measured.", "With r²SCAN, VASP also relaxed the states that are stable or nearly so in a larger supercell, of 140 atoms whose images lie 13.6 Å apart, and corrected them likewise. That changed their energies by −0.02 eV at −1. HSE06 wasn't run in that cell, and its energies at those charges are given the same changes.", "As the Fermi level rises through the gap, the defect's charge goes from 0 to −1. (0/−1) isn't settled, and came out 0.12 eV above the valence-band top and 0.55 eV below the conduction-band bottom. No positive state was found to be stable in the gap.", "Counting from the valence-band top, the study from r²SCAN's energies, in the same gap, has (0/−1) shallow, about 0.041 eV from the valence-band top by a hydrogen-like model.", "At a charge of −1, it has 4 N at 2.11 Å, where In had 4 N at 2.16 Å. At a charge of 0, with one unpaired electron, it has 4 N at 2.11 Å, where In had 4 N at 2.16 Å.", "The defect's own relaxation in HSE06 gained 0.03 eV at +1, 0.06 eV at 0 and 0.01 eV at −1. At a charge of 0 a carrier has a wide orbital, which in so small a cell gains up to 0.12 eV too much by exchange with itself, so it may be bound that much less.", "The remaining notes are on the crystal's structure and ground state.", "In r²SCAN, a gap as narrow as this crystal's is often half the real one, or less."]}, "run_times": {"this_property": ["Our DFT code, r²SCAN single point, 2 runs (4 atoms): 3 s (196 k-points) and 9 s (4,332 k-points) on 4 vCPUs (AMD EPYC).", "Our DFT code, HSE06 single point with band energies, 2 runs (4 atoms, 320 k-points): 15 s (bands at 1 k-point) and 22 s (bands at 3 k-points) on 16 vCPUs (AMD EPYC).", "Our DFT code, r²SCAN single point with band energies (4 atoms, 320 k-points, bands at 4 k-points): 4 s on 4 vCPUs (AMD EPYC).", "Our DFT code, r²SCAN DFPT permittivity and Born charges with their ground state (4 atoms, 144 k-points): 38 s on 4 vCPUs (AMD EPYC).", "Our DFT code, r²SCAN DFPT Γ-point phonons with their ground state (4 atoms, 144 k-points): 2.7 min on 4 vCPUs (AMD EPYC).", "pydefect, finite-size charge corrections, 14 runs: 2 to 3 s each on 4 vCPUs, summing to 29 s.", "Our DFT code, HSE06 single point of the perfect supercell for the step to the valence-band top (72 atoms, 1 k-point): 17 s on 16 vCPUs (Intel Xeon).", "Our DFT code, HSE06 single point with band edges for the step to the valence-band top (4 atoms, 320 k-points): 10 s on 16 vCPUs (Intel Xeon).", "Its runs, timed or not, include those on the perfect crystal, and the semilocal search for the defect's structures."]}}